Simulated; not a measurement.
{"formula": "Zr3TiIn", "space_group": "Cmcm", "property": "Bader charges", "method": {"name": "r²SCAN, with Bader's analysis of the density", "program": "our DFT code", "known_error": "In our tests on over 100 crystals, our DFT code's and VASP's mean charges of an element differed by 0.01 e in the median, and by about 0.3 e at most, in perchlorates, where our DFT code's match a calculation with all the electrons."}, "notes": ["Sites are numbered by element in the order of the structure's list, and are given only where an element's atoms differ by 0.05 e or more.", "A Bader charge is not an oxidation state: in a salt it's usually smaller, and in an alloy it also counts how the atoms share the space.", "Our own script averages the atoms' charges, and gives any maximum of the density on a bond between two like atoms of a non-metal or metalloid to those atoms.", "Electrons between the atoms, as in an electride, count as an atom's unless the density has a maximum there."], "structure": {"cell": {"a": 4.204, "b": 23.288, "c": 4.424}, "sites": [["Zr", "4c", 0, 0.0493, 0.25], ["Zr", "4c", 0, 0.6595, 0.25], ["Zr", "4c", 0, 0.8429, 0.25], ["Ti", "4c", 0, 0.2515, 0.25], ["In", "4c", 0, 0.4441, 0.25]], "relaxed_in": "r²SCAN", "starting_structure": "a calculated one from the Alexandria database"}, "values": {"mean_charges_e": {"Zr": 0.33, "Ti": 0.27, "In": -1.28}, "charges_of_unlike_sites_e": {"Zr1": 0.77, "Zr2": -0.01, "Zr3": 0.24}, "mean_basin_volumes_Å3": {"Zr": 21.1, "Ti": 16.8, "In": 28.2}}, "ground_state": {"method": "r²SCAN", "program": "our DFT code", "energy_above_hull_meV_per_atom": 73, "magnetic_order": "none"}, "run_times": {"this_property": ["Our DFT code, r²SCAN single point with Bader charges (10 atoms, 480 k-points): 70 s on 4 vCPUs (AMD EPYC)."]}}